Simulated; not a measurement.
{"formula": "MgTi2O5", "space_group": "Cmcm", "property": "surface energy and band edges", "of": {"face": "(0 0 1)", "terminations": ["O, with TiO at 0.48 Å beneath it as cut", "MgO, with O at 1.37 Å beneath it as cut"]}, "method": {"name": "r²SCAN on a slab, with HSE06 for the band edges that are marked so", "program": "dft", "known_error": "In our tests on ten faces, ionisation energies were on average 0.4 eV off in HSE06 and 0.8 in r²SCAN, and up to 1.1 and 1.7 too low (MgO), and seven faces' affinities 0.3 and 0.4 eV off on average, and up to 0.9 and 1.2; the surface energy is untested."}, "notes": ["The band edges are the crystal's own, and leave out the face's states in the gap, which either side may hold.", "The cut breaks 11.0 Mg–O (2.00 to 2.20 Å) and 5.5 Ti–O (2.00 Å) bonds per nm², for the two new faces together.", "The slab's two sides differ, so its energy and stress are their means, and any pair of numbers is in the order of the terminations.", "The slab is bare and stoichiometric. A learned potential (PET-OMat) chose its cut and starting positions, from which r²SCAN relaxed it, with its middle held. A reconstruction may have been missed.", "The remaining notes are on the crystal's structure and ground state.", "In a wide-gap oxide of Ti, V, Nb, Ta, Mo or W, the gap in r²SCAN is typically 0 to 15% below the measured edge of absorption, by our tests."], "structure": {"cell": {"a": 3.728, "b": 9.724, "c": 10.015}, "sites": [["Mg", "4c", 0, 0.196, 0.25], ["Ti", "8f", 0, 0.1328, 0.5672], ["O", "4c", 0, 0.7833, 0.25], ["O", "8f", 0, 0.0465, 0.113], ["O", "8f", 0, 0.3137, 0.0623]], "relaxed_in": "r²SCAN", "starting_structure": "a calculated one from the Materials Project", "slab": {"atoms": 48, "thickness_A": 30.0, "surface_cell": {"a": 3.73, "b": 5.21, "gamma": 69.0}}}, "values": {"mean_surface_energy_J_per_m2": 1.05, "ionisation_energy_eV": [7.36, 5.58], "electron_affinity_eV": [4.1, 2.32], "ionisation_energy_hse06_eV": [8.06, 6.31], "electron_affinity_hse06_eV": [3.58, 1.82], "empty_surface_states_below_conduction_bottom_eV": 0.23, "mean_tensile_surface_stress_averaged_over_directions_N_per_m": -0.2, "outer_atoms_move_out_from_slab_middle_A": [{"O": -0.03}, {"Mg": -0.22, "O": -0.1}]}, "ground_state": {"method": "r²SCAN", "program": "dft", "energy_above_hull_meV_per_atom": 0, "magnetic_order": "none"}, "notes_on_the_results": {"notes": ["Another cut of this face gives 1.07 J/m²."]}, "run_times": {"this_property": ["The learned potential PET-OMat, first guess at the structure, which DFT may not use (16 atoms): 10 s on 4 vCPUs (Intel Xeon).", "The learned potential PET-OMat, screening and relaxations of candidate slabs, 4 runs: from 44 s (at most 128 atoms, 1 face) to 4.0 min (at most 128 atoms, 13 faces) on 16 vCPUs, summing to 9.2 min.", "r²SCAN relaxation in a fixed cell, 8 runs (cell with vacuum): from 68 s (32 atoms, 25 k-points, 4 steps) to 12 min (144 atoms, 4 k-points, 6 steps) on 16 vCPUs, summing to 34 min.", "r²SCAN single point, 12 runs (cell with vacuum): from 21 s (48 atoms, 36 k-points) to 2.6 min (144 atoms, 6 k-points) on 16 vCPUs, summing to 11 min.", "r²SCAN single point, 5 runs: from 4 s (16 atoms, 108 k-points) to 16 s (32 atoms, 16 k-points, cell with vacuum) on 4 vCPUs (AMD EPYC), summing to 56 s.", "r²SCAN single point with band energies, 4 runs (cell with vacuum): from 65 s (48 atoms, 36 k-points, bands at 43 k-points) to 4.2 min (96 atoms, 18 k-points, bands at 21 k-points) on 16 vCPUs (AMD EPYC), summing to 12 min.", "r²SCAN single point with band energies, 2 runs (16 atoms, bands at 1 k-point): 4 s (30 k-points) and 5 s (54 k-points) on 4 vCPUs (AMD EPYC).", "HSE06 single point with band energies (16 atoms, 30 k-points, bands at 3 k-points): 68 s on 16 vCPUs (Intel Xeon).", "HSE06 single point, 3 runs (cell with vacuum): from 4.0 min (32 atoms, 16 k-points) to 40 min (64 atoms, 4 k-points) on 16 vCPUs, summing to 57 min.", "HSE06 single point (96 atoms, 4 k-points, cell with vacuum): 26 min on 32 vCPUs (AMD EPYC).", "Together these used 47 vCPU-hours.", "These runs were for 4 cuts of its faces together."]}}